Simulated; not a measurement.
{"formula": "Ca2V2O7", "space_group": "C2/m", "property": "refractive index and optical absorption", "method": {"name": "r²SCAN by independent particles, moved to HSE06's gap, without excitons, local fields, phonons or spin–orbit coupling", "program": "dft", "known_error": "In our tests on 54 crystals with direct gaps over 1.2 eV, it missed the refractive index measured below the gap by 3% on average, while Abbe numbers were about a quarter too high, and absorption near the edge was often only half the measured."}, "notes": ["The onsets share the error of HSE06's gap. In our tests on 35 oxides of early transition metals to which it gave over 4 eV, HSE06's gap was always wider than the measured one, mostly an edge of absorption, by 1.0 eV on average.", "The remaining notes are on the crystal's structure and ground state.", "In our tests on thirteen oxides of pentavalent V, the gap in r²SCAN was from 13% narrower than the measured one to 30% wider, and more often wider."], "structure": {"cell": {"a": 7.221, "b": 9.262, "c": 4.951, "beta": 102.31}, "sites": [["Ca", "4g", 0, 0.3054, 0], ["V", "4i", 0.225, 0, 0.4105], ["O", "2c", 0, 0, 0.5], ["O", "4i", 0.3864, 0, 0.7123], ["O", "8j", 0.2408, 0.1503, 0.2227]], "relaxed_in": "r²SCAN", "starting_structure": "a calculated one from the Alexandria database"}, "values": {"refractive_index_at_long_wavelengths": 1.92, "electronic_permittivity": 3.69, "refractive_index_at_589_nm": 1.97, "refractive_index_at_589_nm_by_polarisation": {"at 20° from a": 1.92, "along b": 1.99, "at 32° from c": 2.01}, "birefringence_at_long_wavelengths": 0.087, "birefringence_at_589_nm": 0.091, "abbe_number": 25, "onset_of_direct_absorption_at_1_per_μm_eV": 4.93, "onset_above_band_gap_eV": 0.16, "onset_of_direct_absorption_at_10_per_μm_eV": 5.0, "direct_absorption_at_589_nm_per_μm": 0, "efficiency_of_an_ideal_solar_cell_0.5_μm_thick_by_direct_absorption_percent": 0.0}, "ground_state": {"method": "r²SCAN", "program": "dft", "energy_above_hull_meV_per_atom": 0, "magnetic_order": "none"}, "notes_on_the_results": {"notes": ["Every transition is moved up by 1.21 eV, which makes the least direct gap 4.93 eV, as in HSE06. The band gap in HSE06 is 4.78 eV, and without phonons nothing is absorbed between the two.", "The transition across r²SCAN's least direct gap, at Γ, is forbidden or nearly so: its Kane energy 2|p|²/m is under 0.01 eV. The first transition at that point whose mean Kane energy is 1 eV or more lies 0.99 eV higher. But absorption is strong just above that gap, so the transition across the least direct gap doesn't describe the edge.", "Some polarisation reaches 1 per μm at 4.93 eV, and at 5.02 eV all of them do, a spread of 0.09 eV. The first polarisation lies at 36° from a and the last at 24° from c, 90° apart.", "Up to 12 eV, the mean ε₂, smoothed, has 5 peaks, of which the lowest in energy and the most prominent are 5.4 at 5.3 eV, 4.9 at 6.2 eV, 5.9 at 8.3 eV and 4.8 at 10.0 eV."]}, "run_times": {"this_property": ["HSE06 single point with band energies (11 atoms, 36 k-points, bands at 4 k-points): 14 s on 16 vCPUs (AMD EPYC).", "r²SCAN single point with independent-particle optics, 2 runs (11 atoms, 120 k-points): 14 s (1 k-point for the optics, 40 empty bands) and 2.3 min (55 empty bands) on 4 vCPUs (AMD EPYC).", "Together these used 14 vCPU-minutes."]}}